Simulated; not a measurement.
{"step": "Ti(N(CH3)2)* → Ti* + N(CH3)2*", "face": "TiSi(210)", "about": "Part of a network of reactions for the thermal atomic layer deposition of TiSi on itself. The slab was cut from the crystal at rev-vdW-DF2's lattice (a = 6.520, b = 3.632, c = 4.994 Å), and is 8.2 Å thick, with its lowest 56% of atoms held and Si outermost. In rev-vdW-DF2 it had the lowest surface energy of 38 endings of 9 low-index faces that aren't polar, each in its smallest cell, at chemical potentials midway between those of the film's equilibria with its two neighbouring solids. In rev-vdW-DF2's tests of this slab with Cl, CO and an adatom, a finer k-mesh than the energies' moved an energy of adsorption by up to 0.005 eV (0.3%), a wider cell (where the site was the same) by 0.006 eV (0.4%), and more held layers by 0.03 eV (1.6%), where the percentages are of those energies' mean size.", "method": "Plane-wave PAW DFT in our DFT code. rev-vdW-DF2 made the structures and vibrations, from starts that learned potentials proposed, and r²SCAN+rVV10, optB88-vdW and RPBE are single points on those structures. optB88-vdW is close kin to rev-vdW-DF2, so their agreement shows little, and RPBE has no dispersion, so it binds large fragments too weakly. A star marks what is adsorbed. Each fragment is alone in its cell on a clean face, where a film that grows is crowded and rough. Energies are electronic, with no zero-point energy unless they say so. The slab is Ti32Si32, with its lowest 36 atoms held, in a cell of 0.97 nm² by 25 Å, with a dipole correction. Its k-mesh is 2×2 shifted for structures and 3×3 shifted for energies, which are extrapolated from a Gaussian smearing of 0.2 eV. Each energy had a search for lower electronic states. rev-vdW-DF2's also tested for a magnet, and the other methods have spin only where it found one. Wavenumbers are with the slab held still, so by the reduced mass the stretch of a bond to one of its atoms is too low, by up to about half where that atom is much the lighter. Reactants and products are each at their lowest found, and apart, from runs that aren't among those timed here. Atoms count as bonded within 1.22 times the sum of their covalent radii plus 0.1 Å, and hollows of different stacking aren't told apart.", "search": "The learned potential PET-MAD began 18 scans and 40 guesses with the bonds half made, and refined the lowest, which it also tried at 24 other places. Another learned potential climbed from 32 copies of the lowest tops. DFT tried 3 of the lowest paths, and a lower one may exist. Moves between sites and conformers are taken to be faster than the step. One calculator jumped between all these structures, which is the likely cause of any warning on its trajectory's energy.", "known_errors": ["Against 15 barriers of small molecules on Ru, Rh, Ir and NiAl, derived from measurements (three are those of functionals that match molecular beams, one of them RPBE), the mean absolute error was 0.41 eV (46% of the mean size) in rev-vdW-DF2, 0.50 (55%) in r²SCAN+rVV10, 0.35 (39%) in optB88-vdW and 0.16 (18%) in RPBE. On average rev-vdW-DF2 put the 7 from the gas 0.56 eV (77%) too low, the 5 splittings on the surface 0.29 eV (31%) too low and the 3 recombinations 0.28 eV (22%) too high. In rev-vdW-DF2, 29 differences between them of over 0.2 eV (0.87 on average) were 58% off, and 86% had the right sign. So rev-vdW-DF2 missed our pass mark (0.2 eV and 25%, with differences under 50% off and 85% right in sign). RPBE met it. Trends between faces are barely tested. No measured case had a halogen, a precursor or a large ligand, or was on Mo or a silicide.", "In all 26 whole reactions that were checked against tabulated enthalpies (of metal halides, carbonyls and RuO₄), all four methods put the way from the gaseous precursor to the film too far uphill, by a mean 1.6 to 1.9 eV a molecule (47% to 57% of the mean size). Their spread doesn't show this error, and how it's shared among the steps is unknown.", "A random 162 steps were searched again on PET-MAD alone, about three times as hard and from another seed. In rev-vdW-DF2 its top was over 0.1 eV lower (about 14% of a typical barrier) in 24, and that much higher in 11. Only 10 of the lower ones were converged saddles that lead to the products, and those were at most 0.5 eV lower.", "As a test of the program alone, VASP made r²SCAN+rVV10 single points on the same structures for 1099 steps of smaller fragments without spin. Its barriers differed from our DFT code's by a mean 0.004 eV (0.6% of their mean size), and by at most 0.03."], "outcome": "The top is a saddle that was converged on DFT's forces, with a negative curvature along its mode. DFT relaxations from its two sides gave the structures before and after it. Those could stop at 0.05 eV/Å, so either may be a shelf and no true minimum.", "top_above_the_reactants_eV": {"rev-vdW-DF2": 1.15, "r²SCAN+rVV10": 1.2, "optB88-vdW": 1.11, "RPBE": 1.04, "range": "0.16 eV, 14% of their mean size (0.09 eV without RPBE)"}, "reaction_energy_eV": {"rev-vdW-DF2": 0.88, "r²SCAN+rVV10": 0.9, "optB88-vdW": 0.92, "RPBE": 0.94, "range": "0.06 eV, 7% of their mean size (0.04 eV without RPBE)", "signs": "agree"}, "rates": {"about": "By transition-state theory, at kT/h over the highest in free energy of the top and the two sides, with no tunnelling, diffusion or count of equivalent paths. Where two fragments meet, a constant is per site, and is to be multiplied by both coverages. The adsorbate's atoms vibrate harmonically on a rigid slab, with imaginary modes and those under 50 cm⁻¹ raised to that, which understates the entropy of what is loosely bound.", "°C": [200, 300, 400], "forward": {"rev-vdW-DF2_zero_point_change_to_the_top_eV": -0.02, "rev-vdW-DF2_prefactor_over_the_top_at_300_°C_per_s": "1.2e+13", "log10_rate_constant_per_s": {"rev-vdW-DF2": [1.0, 3.2, 4.7], "r²SCAN+rVV10": [0.5, 2.7, 4.3], "optB88-vdW": [1.5, 3.5, 5.0], "RPBE": [2.2, 4.1, 5.5], "range": [1.7, 1.4, 1.2], "range_without_RPBE": [1.0, 0.8, 0.7]}}, "backward": {"rev-vdW-DF2_zero_point_change_to_the_top_eV": -0.04, "rev-vdW-DF2_prefactor_over_the_top_at_300_°C_per_s": "2.9e+13", "log10_rate_constant_per_s": {"rev-vdW-DF2": [11.0, 11.4, 11.8], "r²SCAN+rVV10": [10.6, 11.1, 11.5], "optB88-vdW": [11.8, 12.1, 12.4], "RPBE": [12.7, 12.9, 13.0], "range": [2.1, 1.8, 1.5], "range_without_RPBE": [1.2, 1.0, 0.9]}}}, "in_rev-vdW-DF2": {"apart": {"Ti(N(CH3)2)*": "Ti to 3 Si and 2 Ti; N to 1 Ti", "Ti*": "Ti to 3 Si and 2 Ti", "N(CH3)2*": "N to 1 Si and 1 Ti"}, "along_the_path": {"before": {"eV_against_the_top_on_the_structures_mesh": -1.15, "parting_Ti1–N6_Å": 2.06, "bonded": "Ti to 3 Si and 2 Ti; N to 1 Ti"}, "top": {"eV_against_the_top_on_the_structures_mesh": 0.0, "parting_Ti1–N6_Å": 3.56, "bonded": "Ti to 2 Si and 2 Ti; N to 1 Ti"}, "after": {"eV_against_the_top_on_the_structures_mesh": -0.12, "parting_Ti1–N6_Å": 4.57, "bonded": "Ti to 3 Si and 2 Ti; N to 1 Ti"}}, "at_the_top": {"bonds_to_the_slab_Å": {"Ti1–Ti(s)": [2.33, 3.02], "Ti1–Si(s)": [2.61, 2.79], "N6–Ti(s)": [1.96]}, "own_bonds_Å": {"C2–N6": 1.45, "N6–C7": 1.46}, "bader_charge_e": 0.23, "bader_charges_e": {"Ti1": 0.72, "C2": 0.33, "N6": -1.11, "C7": 0.32}, "work_function_eV": {"clean": 4.59, "with_it": 3.75}, "d_band_centre_of_the_bonded_atoms_when_clean_eV": 1.03, "moment_of_the_cell_μB": 1.71, "largest_move_of_a_slab_atom_Å": 0.43, "wavenumbers_cm-1": "50i 48 70 76 102 166 174 210 223 260 314 495 924 1029 1049 1096 1120 1212 1378 1400 1412 1423 1427 1441 2845 2852 2878 2887 3000 3001", "structure_Å": "Ti1 0.00 0.00 1.26; C2 3.19 2.29 2.70; H3 2.74 3.08 2.08; H4 2.54 2.14 3.60; H5 4.17 2.65 3.06; N6 3.33 1.05 1.96; C7 3.85 -0.01 2.81; H8 3.19 -0.19 3.68; H9 4.85 0.27 3.21; H10 3.96 -0.95 2.26; Si(s) -1.96 -0.49 -0.66; Ti(s) 0.33 0.68 -0.94; Ti(s) -0.29 -2.49 -0.42; Si(s) 1.86 -1.29 -0.03; Ti(s) 3.42 0.87 0.01"}}, "run_times": ["a search for a fragment's poses with the learned potential PET-MAD (74 atoms): 481 s on 16 vCPUs (AMD EPYC).", "a search for a step's saddles with the learned potential PET-MAD (74 atoms): 1,071 s on 16 vCPUs (Intel Xeon).", "rev-vdW-DF2 search for a saddle and its ends in our DFT code, with the learned potential PET-MAD choosing the steps, 2 runs (74 atoms): 428 to 499 s each on 16 vCPUs (AMD EPYC).", "rev-vdW-DF2 relaxation of a slab in our DFT code (64 atoms): 52 s on 16 vCPUs (Intel Xeon).", "rev-vdW-DF2 single point on a slab in our DFT code, with a search for lower electronic states, 3 runs (64 to 74 atoms): 60 to 267 s each on 16 vCPUs (AMD EPYC, Intel Xeon).", "r²SCAN+rVV10 single point on a slab in our DFT code, with a search for lower electronic states, 2 runs (64 to 74 atoms): 331 to 346 s each on 16 vCPUs (AMD EPYC, Intel Xeon).", "optB88-vdW single point on a slab in our DFT code, with a search for lower electronic states, 2 runs (64 to 74 atoms): 72 to 463 s each on 16 vCPUs (Intel Xeon).", "RPBE single point on a slab in our DFT code, with a search for lower electronic states, 2 runs (64 to 74 atoms): 32 to 167 s each on 16 vCPUs (AMD EPYC, Intel Xeon).", "searches for saddles and their ends with a learned potential, and not DFT (74 atoms): 10 s on one shared H100.", "rev-vdW-DF2 force constants of an adsorbate by finite differences in our DFT code, 2 runs (74 atoms): 398 to 1,347 s each on 16 vCPUs (AMD EPYC, Intel Xeon)."]}